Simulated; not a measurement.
{"formula": "BaLaCuS3", "space_group": "Cmcm", "property": "band gap under pressure", "method": {"name": "r²SCAN+rVV10, from cells of slightly less and more volume with the shape and atoms relaxed, at 0 K", "program": "dft", "known_error": "In our tests of r²SCAN on nine mostly stiff crystals without moments, the gap's dE/d ln V was on average 1.0 eV from the measured one and its dE/dP 7 meV per GPa, though a soft crystal's error per GPa can be many times that."}, "notes": ["The remaining notes are on the crystal's structure and ground state.", "r²SCAN+rVV10 puts Cu's and Ag's filled d levels too high, so such a compound's gap is typically 0.6 to 1.1 eV too narrow, and can close."], "caution": "Some of these results are doubtful; see the notes after them.", "structure": {"cell": {"a": 4.13, "b": 13.39, "c": 10.76}, "sites": [["Ba", "4c", 0, 0.2563, 0.25], ["La", "4a", 0, 0, 0], ["Cu", "4c", 0, 0.5333, 0.25], ["S", "4c", 0, 0.9338, 0.25], ["S", "8f", 0, 0.3631, 0.5758]], "relaxed_in": "r²SCAN+rVV10", "starting_structure": "a calculated one from the Alexandria database"}, "values": {"gap_slope_with_pressure_meV_per_GPa": -13.9, "gap_slope_with_log_volume_eV": 0.73, "least_direct_gap_slope_with_log_volume_eV": -0.14, "hydrostatic_bulk_modulus_GPa": 52.8}, "ground_state": {"method": "r²SCAN+rVV10", "program": "dft", "energy_above_hull_meV_per_atom": 19, "band_gap_eV": 1.55, "magnetic_order": "none"}, "notes_on_the_results": {"notes": ["With 2% less and more volume (steps of 0.02 in ln V), and the shape and atoms relaxed, the pressure changes by +1.11 and −1.01 GPa, which is a bulk modulus of 52.8 GPa. Each 1% of volume changes a by 0.24%, b by 0.47% and c by 0.29%.", "The r²SCAN+rVV10 gap changes by −15 meV when squeezed and by +14 meV when stretched, so dE/d ln V is 0.73 eV and dE/dP is −13.9 meV per GPa.", "The least direct gap changes by +3 meV when squeezed and by −3 meV when stretched, so its dE/d ln V is −0.14 eV and its dE/dP is 2.7 meV per GPa.", "A slope of under 1 eV in the volume is within the method's error, so even its sign is unsure.", "The remaining notes are on the crystal's structure and ground state.", "The crystal lies 19 meV per atom above another structure of this formula, one from the Materials Project in space group Pnma."]}, "run_times": {"this_property": ["r²SCAN+rVV10 relaxation in a fixed cell, 6 runs (12 atoms, 144 k-points): from 11 s (2 steps) to 32 s (3 steps) on 16 vCPUs (Intel Xeon), summing to 1.7 min.", "r²SCAN+rVV10 single point with band energies, 3 runs (12 atoms, 48 k-points, bands at 31 k-points): 22 s each on 4 vCPUs (Intel Xeon), summing to 66 s.", "Together these used 32 vCPU-minutes."]}}